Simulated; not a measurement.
{"formula": "Hf4BCS2", "space_group": "P2/m", "property": "plasma frequency and Fermi velocity", "method": {"name": "r²SCAN", "program": "The DFT code and BoltzTraP2 26.3.1", "known_error": "In our tests on 28 metals, its plasma frequencies missed the measured ones by 13% in the median and were mostly too high, most of all in the magnets Fe and FeSn, at 1.7 and 2.6 times the measured."}, "notes": ["BoltzTraP2 interpolated the bands from 1216 irreducible k-points. The sums over the Fermi surface are at 300 K, without spin–orbit coupling. The plasma frequency is Drude's, unscreened. All electrons are taken to have one mean free path λ, which isn't calculated. Correlations that make electrons heavier are left out."], "values": {"plasma_frequency_eV": 4.33, "rms_fermi_velocity_1e5_m_per_s": 6.27, "resistivity_times_mean_free_path_1e-16_ohm_m2": 17.6, "lowest_plasma_frequency_eV": 2.41, "highest_plasma_frequency_eV": 5.18, "resistivity_times_mean_free_path_along_best_axis_1e-16_ohm_m2": 12.7, "resistivity_times_mean_free_path_along_worst_axis_1e-16_ohm_m2": 50.1}, "structure": {"cell": {"a": 5.959, "b": 3.442, "c": 6.345, "beta": 108.3}, "sites": [["Hf", "2m", 0.2689, 0, 0.8013], ["Hf", "2n", 0.2365, 0.5, 0.2025], ["B", "1a", 0, 0, 0], ["C", "1e", 0.5, 0.5, 0], ["S", "1f", 0, 0.5, 0.5], ["S", "1g", 0.5, 0, 0.5]], "relaxed_in": "r²SCAN", "starting_structure": "a calculated one from the Alexandria database"}, "ground_state": {"method": "r²SCAN", "program": "dft", "energy_above_hull_meV_per_atom": 58, "magnetic_order": "none"}, "notes_on_the_results": {"notes": ["The plasma frequency is 5.18 eV along a, 4.86 along b and 2.41 normal to the ab plane, with a root mean square of 4.33. On their own k-mesh, these sums have 0.28 states per eV and atom at the Fermi level.", "The resistivity times λ is 12.7 × 10⁻¹⁶ Ω m² along a, 13.9 along b and 50.1 normal to the ab plane, with a harmonic mean of 17.6."]}, "run_times": {"this_property": ["r²SCAN single point with band energies, 5 runs (8 atoms, 360 k-points): from 11 s (bands at 168 k-points) to 19 s (bands at 1,216 k-points) on 16 vCPUs (AMD EPYC), summing to 73 s.", "BoltzTraP2, band interpolation and Boltzmann transport, 3 runs (8 atoms, 4 bands): from 5 s (168 irreducible k-points) to 11 s (1,216 irreducible k-points) on 4 vCPUs (AMD EPYC), summing to 22 s.", "Together these used 21 vCPU-minutes."]}}